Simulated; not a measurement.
{"material": "La₀.₅Bi₀.₅ScO₃/SrTiO₃ on AgTaO₃(001)", "family": "junctions of perovskite oxides", "design": {"substrate": "AgTaO3", "face": "001", "first": "La0.5Bi0.5ScO3", "second": "SrTiO3"}, "junction": "La₀.₅Bi₀.₅ScO₃/SrTiO₃ on AgTaO₃(001)", "structure": "perovskite", "substrate": "AgTaO₃", "face": "(001)", "method": {"program": "dft", "version": "0.2.0 for most permittivities and relaxations of superlattices", "settings": "PAW at 520 eV. Each layer is relaxed in r²SCAN as a strained bulk crystal. Its band edges are those of a dielectric-dependent hybrid, which is PBE0 with its share of exact exchange set once to the inverse of the layer's electronic permittivity in r²SCAN. r²SCAN adds the shifts from a finer k-mesh and from spin–orbit coupling. The potentials at the atoms of an r²SCAN superlattice line up the two layers, whose middles are held while the interfaces relax, and the barriers are the mean of its two interfaces'."}, "check_against_measurements": {"summary": "The barrier for holes was compared with five measured junctions (Schafranek et al., 2011; Treske et al., 2015; Baniecki et al., 2017; Kim et al., 2019; Hoffmann et al., 2026), which are too few for a verdict. Two of the five are photoemission values that their authors think 0.3 and 0.4 eV too small, and two more junctions were left out since laboratories disagree. Its mean error was 0.58 eV in a value, more than the measured values' mean size of 0.34 eV, and 0.43 eV in a change between two junctions, which beats predicting no change (0.73 eV) only through one of the five. Two barriers calculated as 1.1 eV were measured as 0.16 and 0.30 eV, and one calculated as −0.54 eV as 0.15 eV. HSE06, which hadn't been chosen beforehand, did better on the same five, with 0.37 eV in a value and 0.16 eV in a change. The barrier for electrons did worse than predicting no change, with a mean error of 1.2 eV on six junctions, whose values were derived from valence offsets and gaps, or from tunnelling fits that their authors call underestimates (Kim et al., 2017 and 2019; Cho et al., 2021). Alloys and the gaps are unchecked.", "properties": {"barrier for holes": {"bar": "missed, with too few cases, an error in a change of 0.43 eV, against a bar of 0.35 and 0.73 for predicting no change, and an error in a value of 0.58 eV, against a bar of 0.17", "least_change_taken_as_resolved": "0.75 eV"}}, "failed": {"barrier for electrons": "an error in a change of 0.83 eV, against a bar of 0.13 and 0.27 for predicting no change"}}, "warnings": "An alloy is one small ordered cell, the interfaces are undoped, and the atoms don't vibrate. Whether a layer could be grown, or would relax its strain, separate or take another structure, is untested. Each bulk layer keeps a centre of inversion, so a ferroelectric is calculated unpolarised. The superlattice's free planes can polarise. In five junctions with a titanate, barring their moves in the plane changed the r²SCAN line-up by up to 0.05 eV. Relaxed in the DFT code's r²SCAN, eleven alloys' lattice constants lay from 0.1% below to 0.8% above the interpolated ones, so an alloy's strains can be out by that much. Two B cations in equal amounts are in rock-salt order, whose gap may be far from a random alloy's. The layers share an AO plane at one interface and a BO₂ plane at the other, and the barriers are the mean of the two. Those planes leave no charge even where the cations' valences differ, so any electron gas is left out.", "definitions": "The barrier for electrons is the second layer's conduction edge less the first's, and that for holes is the first's valence edge less the second's. Of the four methods, the last is the result, and the only one that the check against measurements speaks of. The substrate only sets the lattice in the plane. Strain is positive under tension, against a lattice that in an alloy is interpolated linearly between calculated ones.", "barriers_from_the_first_layer_into_the_second_eV": {"r²SCAN": {"electrons": -1.755, "holes": 0.571}, "HSE06": {"electrons": -1.622, "holes": 0.807}, "dielectric-dependent hybrid": {"electrons": -1.678, "holes": 0.69}, "that hybrid with spin–orbit coupling": {"electrons": -1.014, "holes": 0.69}}, "calculated_alignment": "staggered (type II)", "layers": [{"material": "La₀.₅Bi₀.₅ScO₃", "is_an_ordered_model_of_an_alloy": true, "strains_along_the_cell_vectors_in_the_plane_percent": [-2.82, -2.82], "principal_strains_in_the_plane_percent": [-2.82, -2.82], "strain_along_the_growth_percent": 2.84, "mean_bonds_A": {"Sc–O": 2.091}, "mean_B_O_B_angles_degrees": {"in the plane": 144.7, "across the plane": 150.0}, "electronic_permittivity_r2scan": 5.34, "share_of_exact_exchange": 0.187, "orbitals_of_the_edges_r2scan": {"valence": {"O 2p": 0.782, "La 5d": 0.007, "La 4f": 0.011, "Bi 6s": 0.18, "Bi 6p": 0.014}, "conduction": {"O 2s": 0.063, "O 2p": 0.141, "Sc 3d": 0.197, "La 5d": 0.021, "La 4f": 0.027, "Bi 6p": 0.535}}, "gap_eV": {"r²SCAN": 3.479, "HSE06": 4.186, "dielectric-dependent hybrid": 4.435, "that hybrid with spin–orbit coupling": 3.762}, "structure_before_relaxing_A": {"symbols": ["O", "O", "O", "O", "O", "O", "O", "O", "O", "O", "O", "O", "Sc", "Sc", "Sc", "Sc", "La", "Bi", "La", "Bi"], "cell": [[5.554, 0.0, 0.0], [0.0, 5.554, 0.0], [0.0, 0.0, 8.221765]], "positions": [[1.24965, 1.52735, -0.20555], [4.02665, 1.24965, 0.20555], [1.52735, 4.30435, -0.20555], [4.30435, 4.02665, 0.20555], [0.277692, 0.0, 2.055441], [2.499308, 2.777, 2.055441], [1.24965, 1.52735, 4.316433], [4.02665, 1.24965, 3.905333], [1.52735, 4.30435, 4.316433], [4.30435, 4.02665, 3.905333], [-0.277692, 0.0, 6.166324], [3.054692, 2.777, 6.166324], [0.0, 0.0, 0.0], [2.777, 2.777, 0.0], [0.0, 0.0, 4.110883], [2.777, 2.777, 4.110883], [2.777, 0.0, 2.055441], [0.0, 2.777, 2.055441], [2.777, 0.0, 6.166324], [0.0, 2.777, 6.166324]]}, "structure_after_relaxing_A": {"symbols": ["O", "O", "O", "O", "O", "O", "O", "O", "O", "O", "O", "O", "Sc", "Sc", "Sc", "Sc", "La", "Bi", "La", "Bi"], "cell": [[5.554, 0.0, 0.0], [0.0, 5.554, 0.0], [0.0, 0.0, 8.311865]], "positions": [[1.089504, 1.689471, 7.794868], [3.8238, 1.059014, 0.335967], [1.7302, 4.494986, 7.975898], [4.464496, 3.864529, 0.516997], [0.490424, 0.165039, 2.077966], [2.190208, 2.877314, 2.077966], [1.089504, 1.689471, 4.672929], [3.8238, 1.059014, 3.819965], [1.7302, 4.494986, 4.491899], [4.464496, 3.864529, 3.638935], [5.063576, -0.165039, 6.233898], [3.363792, 2.676686, 6.233898], [0.0, -0.0, -0.0], [2.777, 2.777, -0.0], [0.0, -0.0, 4.155932], [2.777, 2.777, 4.155932], [2.834649, -0.207953, 2.077966], [-0.055163, 2.59464, 2.077966], [2.719351, 0.207953, 6.233898], [0.055163, 2.95936, 6.233898]]}}, {"material": "SrTiO₃", "is_an_ordered_model_of_an_alloy": false, "strains_along_the_cell_vectors_in_the_plane_percent": [0.54, 0.54], "principal_strains_in_the_plane_percent": [0.54, 0.54], "strain_along_the_growth_percent": -0.4, "mean_bonds_A": {"Ti–O": 1.96}, "mean_B_O_B_angles_degrees": {"in the plane": 174.6, "across the plane": 172.2}, "electronic_permittivity_r2scan": 5.66, "share_of_exact_exchange": 0.177, "orbitals_of_the_edges_r2scan": {"valence": {"O 2p": 0.995, "Ti 3d": 0.005}, "conduction": {"O 2p": 0.006, "Ti 3d": 0.994}}, "gap_eV": {"r²SCAN": 2.295, "HSE06": 3.371, "dielectric-dependent hybrid": 3.446, "that hybrid with spin–orbit coupling": 3.437}, "structure_before_relaxing_A": {"symbols": ["O", "O", "O", "O", "O", "O", "O", "O", "O", "O", "O", "O", "Ti", "Ti", "Ti", "Ti", "Sr", "Sr", "Sr", "Sr"], "cell": [[5.554, 0.0, 0.0], [0.0, 5.554, 0.0], [0.0, 0.0, 7.786655]], "positions": [[1.24965, 1.52735, -0.194669], [4.02665, 1.24965, 0.194669], [1.52735, 4.30435, -0.194669], [4.30435, 4.02665, 0.194669], [0.277696, 0.0, 1.946664], [2.499304, 2.777, 1.946664], [1.24965, 1.52735, 4.087997], [4.02665, 1.24965, 3.698658], [1.52735, 4.30435, 4.087997], [4.30435, 4.02665, 3.698658], [-0.277696, 0.0, 5.839991], [3.054696, 2.777, 5.839991], [0.0, 0.0, 0.0], [2.777, 2.777, 0.0], [0.0, 0.0, 3.893327], [2.777, 2.777, 3.893327], [2.777, 0.0, 1.946664], [0.0, 2.777, 1.946664], [2.777, 0.0, 5.839991], [0.0, 2.777, 5.839991]]}, "structure_after_relaxing_A": {"symbols": ["O", "O", "O", "O", "O", "O", "O", "O", "O", "O", "O", "O", "Ti", "Ti", "Ti", "Ti", "Sr", "Sr", "Sr", "Sr"], "cell": [[5.554, 0.0, 0.0], [0.0, 5.554, 0.0], [0.0, 0.0, 7.78113]], "positions": [[1.387425, 1.389593, 7.688225], [4.164425, 1.387407, 0.092905], [1.389575, 4.166593, 7.688225], [4.166575, 4.164407, 0.092905], [0.132075, 9e-05, 1.945282], [2.644925, 2.77709, 1.945282], [1.387425, 1.389593, 3.98347], [4.164425, 1.387407, 3.79766], [1.389575, 4.166593, 3.98347], [4.166575, 4.164407, 3.79766], [5.421925, -9e-05, 5.835847], [2.909075, 2.77691, 5.835847], [0.0, -0.0, -0.0], [2.777, 2.777, -0.0], [0.0, -0.0, 3.890565], [2.777, 2.777, 3.890565], [2.77765, -0.000399, 1.945282], [-0.00065, 2.776601, 1.945282], [2.77635, 0.000399, 5.835847], [0.00065, 2.777399, 5.835847]]}}], "superlattice": {"thicknesses_A": {"La₀.₅Bi₀.₅ScO₃": 22.9, "SrTiO₃": 25.3}, "atoms_held": [1, 3, 6, 8, 11, 14, 17, 20, 23, 26, 29, 31, 34, 36, 39, 42, 45, 48, 51, 53, 56, 59, 63, 66, 70, 73, 76, 79, 82, 85, 89, 92, 95, 98, 102, 105, 108, 111, 115, 118], "structure_before_relaxing_A": {"symbols": ["O", "O", "O", "O", "O", "O", "O", "O", "O", "O", "O", "O", "O", "O", "O", "O", "O", "O", "O", "O", "O", "O", "O", "O", "O", "O", "O", "O", "O", "O", "O", "O", "O", "Sc", "Sc", "Sc", "Sc", "Sc", "Sc", "Sc", "Sc", "Sc", "Sc", "Sc", "La", "La", "La", "Bi", "Bi", "Bi", "La", "La", "Bi", "Bi", "Bi", "O", "O", "O", "O", "O", "O", "O", "O", "O", "O", "O", "O", "O", "O", "O", "O", "O", "O", "O", "O", "O", "O", "O", "O", "O", "O", "O", "O", "O", "O", "O", "O", "O", "O", "O", "O", "O", "O", "O", "Ti", "Ti", "Ti", "Ti", "Ti", "Ti", "Ti", "Ti", "Ti", "Ti", "Ti", "Ti", "Ti", "Sr", "Sr", "Sr", "Sr", "Sr", "Sr", "Sr", "Sr", "Sr", "Sr", "Sr", "Sr", "Sr"], "cell": [[5.554, 0.0, 0.0], [0.0, 5.554, 0.0], [0.0, 0.0, 48.146301]], "positions": [[1.089504, 1.689471, 47.629305], [1.089504, 1.689471, 7.794868], [1.089504, 1.689471, 16.106733], [3.8238, 1.059014, 8.647832], [3.8238, 1.059014, 16.959697], [1.7302, 4.494986, 47.810335], [1.7302, 4.494986, 7.975898], [1.7302, 4.494986, 16.287763], [4.464496, 3.864529, 8.828862], [4.464496, 3.864529, 17.140727], [0.490424, 0.165039, 2.077966], [0.490424, 0.165039, 10.389831], [0.490424, 0.165039, 18.701696], [2.190208, 2.877314, 2.077966], [2.190208, 2.877314, 10.389831], [2.190208, 2.877314, 18.701696], [1.089504, 1.689471, 4.672929], [1.089504, 1.689471, 12.984794], [1.089504, 1.689471, 21.296659], [3.8238, 1.059014, 3.819965], [3.8238, 1.059014, 12.13183], [3.8238, 1.059014, 20.443695], [1.7302, 4.494986, 4.491899], [1.7302, 4.494986, 12.803764], [1.7302, 4.494986, 21.115629], [4.464496, 3.864529, 3.638935], [4.464496, 3.864529, 11.9508], [4.464496, 3.864529, 20.262665], [5.063576, 5.388961, 6.233898], [5.063576, 5.388961, 14.545763], [3.363792, 2.676686, 6.233898], [3.363792, 2.676686, 14.545763], [3.363792, 2.676686, 22.857628], [0.0, 0.0, 0.0], [0.0, 0.0, 8.311865], [0.0, 0.0, 16.62373], [2.777, 2.777, 8.311865], [2.777, 2.777, 16.62373], [0.0, 0.0, 4.155932], [0.0, 0.0, 12.467797], [0.0, 0.0, 20.779662], [2.777, 2.777, 4.155932], [2.777, 2.777, 12.467797], [2.777, 2.777, 20.779662], [2.834649, 5.346047, 2.077966], [2.834649, 5.346047, 10.389831], [2.834649, 5.346047, 18.701696], [5.498837, 2.59464, 2.077966], [5.498837, 2.59464, 10.389831], [5.498837, 2.59464, 18.701696], [2.719351, 0.207953, 6.233898], [2.719351, 0.207953, 14.545763], [0.055163, 2.95936, 6.233898], [0.055163, 2.95936, 14.545763], [0.055163, 2.95936, 22.857628], [1.387425, 1.389593, 24.710006], [1.387425, 1.389593, 32.491136], [1.387425, 1.389593, 40.272266], [4.164425, 1.387407, 24.895816], [4.164425, 1.387407, 32.676946], [4.164425, 1.387407, 40.458076], [4.164425, 1.387407, 0.092905], [1.389575, 4.166593, 24.710006], [1.389575, 4.166593, 32.491136], [1.389575, 4.166593, 40.272266], [4.166575, 4.164407, 24.895816], [4.166575, 4.164407, 32.676946], [4.166575, 4.164407, 40.458076], [4.166575, 4.164407, 0.092905], [0.132075, 9e-05, 26.748193], [0.132075, 9e-05, 34.529323], [0.132075, 9e-05, 42.310453], [2.644925, 2.77709, 26.748193], [2.644925, 2.77709, 34.529323], [2.644925, 2.77709, 42.310453], [1.387425, 1.389593, 28.786381], [1.387425, 1.389593, 36.567511], [1.387425, 1.389593, 44.348641], [4.164425, 1.387407, 28.600571], [4.164425, 1.387407, 36.381701], [4.164425, 1.387407, 44.162831], [1.389575, 4.166593, 28.786381], [1.389575, 4.166593, 36.567511], [1.389575, 4.166593, 44.348641], [4.166575, 4.164407, 28.600571], [4.166575, 4.164407, 36.381701], [4.166575, 4.164407, 44.162831], [5.421925, 5.55391, 22.857628], [5.421925, 5.55391, 30.638758], [5.421925, 5.55391, 38.419888], [5.421925, 5.55391, 46.201018], [2.909075, 2.77691, 30.638758], [2.909075, 2.77691, 38.419888], [2.909075, 2.77691, 46.201018], [0.0, 0.0, 24.802911], [0.0, 0.0, 32.584041], [0.0, 0.0, 40.365171], [2.777, 2.777, 24.802911], [2.777, 2.777, 32.584041], [2.777, 2.777, 40.365171], [2.777, 2.777, 0.0], [0.0, 0.0, 28.693476], [0.0, 0.0, 36.474606], [0.0, 0.0, 44.255736], [2.777, 2.777, 28.693476], [2.777, 2.777, 36.474606], [2.777, 2.777, 44.255736], [2.77765, 5.553601, 26.748193], [2.77765, 5.553601, 34.529323], [2.77765, 5.553601, 42.310453], [5.55335, 2.776601, 26.748193], [5.55335, 2.776601, 34.529323], [5.55335, 2.776601, 42.310453], [2.77635, 0.000399, 22.857628], [2.77635, 0.000399, 30.638758], [2.77635, 0.000399, 38.419888], [2.77635, 0.000399, 46.201018], [0.00065, 2.777399, 30.638758], [0.00065, 2.777399, 38.419888], [0.00065, 2.777399, 46.201018]]}, "structure_after_relaxing_A": {"symbols": ["O", "O", "O", "O", "O", "O", "O", "O", "O", "O", "O", "O", "O", "O", "O", "O", "O", "O", "O", "O", "O", "O", "O", "O", "O", "O", "O", "O", "O", "O", "O", "O", "O", "Sc", "Sc", "Sc", "Sc", "Sc", "Sc", "Sc", "Sc", "Sc", "Sc", "Sc", "La", "La", "La", "Bi", "Bi", "Bi", "La", "La", "Bi", "Bi", "Bi", "O", "O", "O", "O", "O", "O", "O", "O", "O", "O", "O", "O", "O", "O", "O", "O", "O", "O", "O", "O", "O", "O", "O", "O", "O", "O", "O", "O", "O", "O", "O", "O", "O", "O", "O", "O", "O", "O", "O", "Ti", "Ti", "Ti", "Ti", "Ti", "Ti", "Ti", "Ti", "Ti", "Ti", "Ti", "Ti", "Ti", "Sr", "Sr", "Sr", "Sr", "Sr", "Sr", "Sr", "Sr", "Sr", "Sr", "Sr", "Sr", "Sr"], "cell": [[5.554, 0.0, 0.0], [0.0, 5.554, 0.0], [0.0, 0.0, 48.146301]], "positions": [[1.192144, 1.682817, 47.975934], [1.089504, 1.689471, 7.794868], [1.081717, 1.697315, 16.109512], [3.8238, 1.059014, 8.647832], [3.810595, 1.060372, 16.93956], [1.717779, 4.387964, 48.040693], [1.7302, 4.494986, 7.975898], [1.719651, 4.50284, 16.295344], [4.464496, 3.864529, 8.828862], [4.440368, 3.890542, 17.193367], [0.440977, 0.182664, 2.120555], [0.490424, 0.165039, 10.389831], [0.451486, 0.237096, 18.685413], [2.260189, 2.84302, 2.069901], [2.190208, 2.877314, 10.389831], [2.215243, 2.853213, 18.690665], [1.091579, 1.688775, 4.669848], [1.089504, 1.689471, 12.984794], [0.982236, 1.793155, 21.139332], [3.82033, 1.046714, 3.832253], [3.8238, 1.059014, 12.13183], [3.83148, 1.072602, 20.419161], [1.746254, 4.502535, 4.45763], [1.7302, 4.494986, 12.803764], [1.755424, 4.542607, 20.939887], [4.470661, 3.855157, 3.63421], [4.464496, 3.864529, 11.9508], [4.550751, 3.797837, 20.590586], [5.064662, 5.391821, 6.240628], [5.063576, 5.388961, 14.545763], [3.364893, 2.673351, 6.233996], [3.363792, 2.676686, 14.545763], [3.171191, 2.755468, 22.854509], [0.025014, -0.017508, 0.073131], [0.0, 0.0, 8.311865], [-0.022197, -0.001094, 16.604581], [2.777, 2.777, 8.311865], [2.789347, 2.787971, 16.623119], [-0.012123, -0.012515, 4.177752], [0.0, 0.0, 12.467797], [0.041563, 0.040439, 20.755803], [2.796256, 2.775344, 4.150833], [2.777, 2.777, 12.467797], [2.709933, 2.769212, 20.774425], [2.823009, 5.349605, 2.089594], [2.834649, 5.346047, 10.389831], [2.818776, 5.362577, 18.69174], [5.524422, 2.572063, 2.023572], [5.498837, 2.59464, 10.389831], [5.539674, 2.551134, 18.786107], [2.715562, 0.205175, 6.228966], [2.719351, 0.207953, 14.545763], [0.056879, 2.943454, 6.229058], [0.055163, 2.95936, 14.545763], [-0.153983, 3.08001, 22.680238], [1.383036, 1.369406, 24.644392], [1.387425, 1.389593, 32.491136], [1.416031, 1.341261, 40.259417], [4.163564, 1.336617, 24.965894], [4.164425, 1.387407, 32.676946], [4.195722, 1.404007, 40.466912], [3.885501, 1.209811, 0.349649], [1.436033, 4.15557, 24.655108], [1.389575, 4.166593, 32.491136], [1.358265, 4.114641, 40.265289], [4.173384, 4.125837, 25.005408], [4.166575, 4.164407, 32.676946], [4.124881, 4.177331, 40.471662], [4.357143, 3.886229, 0.449123], [0.198304, -0.02639, 26.747056], [0.132075, 9e-05, 34.529323], [0.159382, -0.01274, 42.302589], [2.594846, 2.728485, 26.74841], [2.644925, 2.77709, 34.529323], [2.608854, 2.748293, 42.315126], [1.424752, 1.323443, 28.817877], [1.387425, 1.389593, 36.567511], [1.37401, 1.392885, 44.398458], [4.209368, 1.393142, 28.582591], [4.164425, 1.387407, 36.381701], [4.162628, 1.385196, 44.12865], [1.36102, 4.100928, 28.805643], [1.389575, 4.166593, 36.567511], [1.407029, 4.161598, 44.375061], [4.129594, 4.168505, 28.574441], [4.166575, 4.164407, 36.381701], [4.156168, 4.149665, 44.101231], [5.281991, 5.362822, 22.86533], [5.410308, 5.53453, 30.638625], [5.421925, 5.55391, 38.419888], [5.318646, 5.493592, 46.160539], [2.925211, 2.764274, 30.639151], [2.909075, 2.77691, 38.419888], [3.01891, 2.773998, 46.242514], [-0.012004, 0.126007, 24.810698], [0.0, 0.0, 32.584041], [0.008252, 0.068645, 40.375973], [2.779765, 2.88864, 24.819194], [2.777, 2.777, 32.584041], [2.775556, 2.842861, 40.360158], [2.711308, 2.757959, 0.011237], [0.016271, 0.077654, 28.69156], [0.0, 0.0, 36.474606], [-0.011115, 0.093575, 44.278376], [2.777711, 2.852619, 28.694212], [2.777, 2.777, 36.474606], [2.786749, 2.870483, 44.239322], [2.785309, 5.617771, 26.7611], [2.77765, 5.553601, 34.529323], [2.776293, 5.616686, 42.296122], [5.557838, 2.845467, 26.745453], [5.55335, 2.776601, 34.529323], [5.555349, 2.839317, 42.293572], [2.736153, 0.137299, 22.853373], [2.785086, 0.021113, 30.649698], [2.77635, 0.000399, 38.419888], [2.768258, 0.084933, 46.160192], [0.001027, 2.799419, 30.646455], [0.00065, 2.777399, 38.419888], [-0.002468, 2.861518, 46.147063]]}}, "run_times": ["r²SCAN relaxation of a strained layer in the DFT code, 4 runs (20 atoms): 36 to 202 s each on 16 vCPUs (Intel Xeon).", "r²SCAN bands and permittivity of a strained layer in the DFT code, 2 runs (20 atoms): 99 to 233 s each on 16 vCPUs (Intel Xeon).", "r²SCAN, HSE06, dielectric-dependent hybrid and spin–orbit levels of a strained layer in the DFT code, 2 runs (20 atoms): 191 to 265 s each on 16 vCPUs (Intel Xeon).", "r²SCAN relaxation of the superlattice (120 atoms): 363 s on 16 vCPUs (Intel Xeon)."]}